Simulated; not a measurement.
{"formula": "CaGeIrO6", "space_group": "P-31c", "property": "band gap and magnetic moments under pressure", "method": {"name": "r²SCAN, from cells of slightly less and more volume with the shape and atoms relaxed, at 0 K", "program": "dft", "known_error": "In our tests of r²SCAN on nine mostly stiff crystals without moments, the gap's dE/d ln V was on average 1.0 eV from the measured one and its dE/dP 7 meV per GPa, though a soft crystal's error per GPa can be many times that, and those tests say nothing of a magnet's slopes."}, "notes": ["The slopes leave out spin–orbit coupling, which can change them.", "The remaining notes are on the crystal's structure and ground state.", "The magnetic orders were compared without spin–orbit coupling, which is strong on Ir, and can change which is lowest.", "r²SCAN can choose the wrong magnetic order, or give one to a crystal that really has none."], "caution": "Some of these results are doubtful; see the notes after them.", "structure": {"cell": {"a": 5.053, "c": 10.042}, "sites": [["Ca", "2b", 0, 0, 0], ["Ge", "2c", "1/3", "2/3", 0.25], ["Ir", "2d", "2/3", "1/3", 0.25], ["O", "12i", 0.0046, 0.3711, 0.1462]], "relaxed_in": "r²SCAN", "starting_structure": "a calculated one from the Alexandria database"}, "values": {"gap_slope_with_pressure_meV_per_GPa": -6.4, "gap_slope_with_log_volume_eV": 0.68, "least_direct_gap_slope_with_log_volume_eV": 0.06, "log_moment_slope_with_log_volume": 0.08, "hydrostatic_bulk_modulus_GPa": 107}, "ground_state": {"method": "r²SCAN", "program": "dft", "energy_above_hull_meV_per_atom": 12, "band_gap_eV": 0.53, "band_gap_with_spin_orbit_eV": 0.52, "magnetic_order": "antiferromagnetic", "kind_of_order_is_decided_in_this_method": false}, "notes_on_the_results": {"notes": ["With 2% less and more volume (steps of 0.02 in ln V), and the shape and atoms relaxed, in the same magnetic order, the pressure changes by +2.24 and −2.05 GPa, which is a bulk modulus of 107 GPa. Each 1% of volume changes a by 0.15% and c by 0.70%.", "The r²SCAN gap changes by −14 meV when squeezed and by +13 meV when stretched, so dE/d ln V is 0.68 eV and dE/dP is −6.4 meV per GPa.", "The least direct gap changes by −2 meV when squeezed and by +1 meV when stretched, so its dE/d ln V is 0.06 eV and its dE/dP is −0.6 meV per GPa.", "The integral of the spin density's size, which is 0.31 μB per atom, changes by −0.16% when squeezed and by +0.16% when stretched, so d ln m/d ln V is 0.08.", "A slope of under 1 eV in the volume is within the method's error, so even its sign is unsure.", "The remaining notes are on the crystal's structure and ground state.", "The magnetic order is undecided, since the states that were compared may fill their orbitals differently.", "Without a U, the gap in r²SCAN of a compound with moments on an open d shell can be several times too narrow."]}, "run_times": {"this_property": ["r²SCAN relaxation in a fixed cell, 7 runs (36 atoms, 90 k-points, spin-polarised): from 44 s (3 steps) to 75 s (5 steps) on 16 vCPUs (AMD EPYC), summing to 6.8 min.", "r²SCAN single point with band energies, 3 runs (36 atoms, 90 k-points, bands at 64 k-points, spin-polarised): 56 to 69 s each on 16 vCPUs (AMD EPYC), summing to 3.1 min.", "Together these used 2.6 vCPU-hours."]}}